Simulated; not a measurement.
{"formula": "GaRuSbO6", "space_group": "P4_2nm", "property": "phonon spectrum", "method": {"name": "harmonic phonons by finite displacements in r²SCAN", "program": "The DFT code for the forces and phonopy 4.13 for the interpolation, with our own scripts for the force constants and sums", "known_error": "In our tests of r²SCAN on magnetic insulators, mostly with a U, the highest optical frequency at Γ, without any longitudinal shift, was typically 1% from the measured one and at worst 35% (17 crystals), and the entropy, which lacks the spins' part, up to 22% too low (4)."}, "notes": ["The force constants are from frozen waves at 6 distinct wavevectors, on a superlattice that is at least 9 Å across.", "The LO–TO splitting is from Born charges and ε∞ found by perturbation theory with PBEsol+U, on the crystal as relaxed in PBEsol+U, with a U of 3.5 eV on Ru, so the longitudinal modes and the highest frequency are less sure than the rest.", "On a superlattice under 10 Å across the displacements may be off by 5% or more, since it has few of the long waves on which they rest.", "The sums over the modes are given whether or not the crystal survives to each temperature, and leave out anharmonicity, thermal expansion and the spins' part.", "An instability between the calculated wavevectors could be missed, as could a weak one to a uniform strain.", "The Debye temperature is that of a Debye spectrum with the same mean frequency, and can lie far from the usual one, which rests on the sound waves.", "The dispersion's lines are in the reciprocal axes of the conventional cell, and run from Γ up to the wave that doubles the primitive cell. A point with * is interpolated, which is least sure for the lowest branches, and can make a real mode imaginary. At ζ = 0 the longitudinal modes have their shift for that direction. On a superlattice under 10 Å across, a low mode with * can be off by half or more, as one was in our test of HfVGe.", "The values leave out spin–orbit coupling.", "The remaining notes are on the crystal's structure and ground state.", "The magnetic orders were compared without spin–orbit coupling, which is strong on Ru, and can change which is lowest.", "r²SCAN can choose the wrong magnetic order, or give one to a crystal that really has none."], "caution": "The crystal's structure or ground state is in some doubt; see the notes after the results.", "values": {"has_imaginary_modes": false, "highest_frequency_cm-1": 791, "optical_frequencies_at_gamma_cm-1": [124, 124, 136, 153, 153, 176, 226, 226, 235, 245, 245, 256, 268, 282, 286, 286, 291, 298, 298, 313, 313, 322, 322, 324, 349, 371, 398, 461, 461, 482, 521, 521, 537, 543, 543, 560, 561, 561, 601, 613, 632, 632, 650, 652, 654, 654, 685, 714, 738, 763, 785], "frequencies_at_zone_boundary_cm-1": {"Z": [71, 71, 78, 78, 149, 149, 174, 174, 176, 176, 207, 207, 228, 228, 260, 260, 280, 280, 295, 295, 311, 311, 312, 312, 329, 329, 338, 338, 390, 390, 457, 457, 518, 518, 547, 547, 549, 549, 560, 560, 606, 606, 632, 632, 652, 652, 653, 653, 670, 670, 729, 729, 778, 778], "M": [105, 105, 128, 128, 141, 141, 164, 164, 204, 204, 220, 220, 263, 263, 275, 275, 280, 280, 291, 291, 292, 292, 306, 306, 309, 309, 348, 348, 374, 374, 459, 459, 520, 520, 529, 529, 531, 531, 552, 552, 555, 555, 570, 570, 632, 632, 657, 657, 729, 729, 744, 744, 776, 776], "A": [112, 112, 119, 119, 154, 154, 188, 198, 215, 219, 222, 222, 232, 232, 254, 254, 275, 277, 278, 281, 282, 282, 290, 294, 340, 341, 353, 353, 391, 391, 454, 454, 514, 516, 522, 522, 533, 535, 551, 555, 555, 556, 574, 574, 632, 632, 656, 656, 721, 741, 742, 746, 772, 778], "X": [130, 130, 157, 157, 170, 170, 175, 175, 183, 183, 199, 199, 219, 219, 259, 259, 263, 263, 292, 292, 310, 310, 317, 317, 328, 328, 340, 340, 383, 383, 482, 482, 511, 511, 519, 519, 545, 545, 564, 564, 578, 578, 631, 631, 641, 641, 667, 667, 723, 723, 732, 732, 776, 776], "R": [140, 140, 159, 159, 160, 160, 182, 182, 186, 186, 202, 202, 240, 240, 248, 248, 260, 260, 283, 283, 289, 289, 303, 303, 342, 342, 361, 361, 376, 376, 484, 484, 499, 499, 528, 528, 553, 553, 558, 558, 580, 580, 630, 630, 644, 644, 661, 661, 718, 718, 756, 756, 757, 757]}, "dispersion_cm-1": {"(ζ, 0, 0)": {"ζ = 0": [0, 0, 0, 124, 124, 136, 153, 154, 176, 226, 230, 235, 245, 256, 262, 268, 282, 286, 286, 291, 298, 298, 313, 316, 322, 324, 349, 369, 371, 398, 461, 482, 484, 521, 524, 537, 543, 559, 560, 561, 584, 601, 613, 632, 632, 650, 652, 654, 685, 714, 738, 754, 763, 785], "ζ = 1/4*": [74, 98, 118, 133, 142, 152, 163, 167, 169, 210, 211, 221, 226, 254, 257, 271, 275, 276, 284, 298, 303, 303, 313, 315, 320, 330, 344, 359, 375, 392, 477, 488, 497, 510, 520, 526, 531, 561, 567, 572, 579, 590, 618, 619, 637, 646, 650, 680, 701, 710, 733, 756, 765, 783], "ζ = 1/2": [130, 130, 157, 157, 170, 170, 175, 175, 183, 183, 199, 199, 219, 219, 259, 259, 263, 263, 292, 292, 310, 310, 317, 317, 328, 328, 340, 340, 383, 383, 482, 482, 511, 511, 519, 519, 545, 545, 564, 564, 578, 578, 631, 631, 641, 641, 667, 667, 723, 723, 732, 732, 776, 776]}, "(ζ, ζ, 0)": {"ζ = 0": [0, 0, 0, 124, 124, 136, 153, 154, 176, 226, 230, 235, 245, 256, 262, 268, 282, 286, 286, 291, 298, 298, 313, 316, 322, 324, 349, 369, 371, 398, 461, 482, 484, 521, 524, 537, 543, 559, 560, 561, 584, 601, 613, 632, 632, 650, 652, 654, 685, 714, 738, 754, 763, 785], "ζ = 1/4*": [76, 100, 125, 153, 157, 161, 167, 182, 190, 195, 202, 219, 225, 228, 261, 269, 281, 286, 287, 291, 301, 301, 310, 314, 328, 331, 338, 354, 373, 386, 471, 485, 504, 513, 519, 527, 529, 551, 556, 568, 568, 586, 591, 631, 633, 642, 654, 667, 712, 719, 735, 743, 771, 791], "ζ = 1/2": [105, 105, 128, 128, 141, 141, 164, 164, 204, 204, 220, 220, 263, 263, 275, 275, 280, 280, 291, 291, 292, 292, 306, 306, 309, 309, 348, 348, 374, 374, 459, 459, 520, 520, 529, 529, 531, 531, 552, 552, 555, 555, 570, 570, 632, 632, 657, 657, 729, 729, 744, 744, 776, 776]}, "(0, 0, ζ)": {"ζ = 0": [0, 0, 0, 124, 124, 136, 153, 153, 176, 226, 226, 235, 245, 245, 256, 268, 282, 286, 286, 292, 297, 297, 313, 313, 322, 322, 330, 349, 371, 398, 461, 461, 521, 521, 537, 543, 543, 559, 561, 561, 601, 613, 632, 632, 644, 652, 654, 654, 667, 685, 714, 740, 768, 785], "ζ = 1/4*": [38, 38, 77, 106, 106, 147, 165, 165, 188, 208, 216, 216, 221, 254, 254, 268, 281, 283, 283, 296, 296, 312, 312, 316, 325, 325, 336, 340, 380, 396, 459, 459, 520, 520, 541, 545, 545, 557, 561, 561, 603, 610, 632, 632, 646, 653, 653, 654, 668, 679, 720, 736, 772, 783], "ζ = 1/2": [71, 71, 78, 78, 149, 149, 174, 174, 176, 176, 207, 207, 228, 228, 260, 260, 280, 280, 295, 295, 311, 311, 312, 312, 329, 329, 338, 338, 390, 390, 457, 457, 518, 518, 547, 547, 549, 549, 560, 560, 606, 606, 632, 632, 652, 652, 653, 653, 670, 670, 729, 729, 778, 778]}}, "density_of_states": {"bin_width_cm-1": 40, "percent_of_modes": [0, 1, 2, 6, 9, 7, 8, 12, 7, 5, 0, 2, 5, 9, 7, 5, 5, 2, 5, 3]}, "mean_frequency_cm-1": 409, "mean_frequency_by_element_cm-1": {"Ga": 228, "Ru": 275, "Sb": 235, "O": 490}, "debye_temperature_of_the_mean_frequency_K": 784, "widest_gap_cm-1": 56, "branch_groups": [{"branches": 30, "range_cm-1": [0, 398], "kinetic_energy_percent": {"O": 44, "Ga": 19, "Sb": 19, "Ru": 18}}, {"branches": 24, "range_cm-1": [454, 791], "kinetic_energy_percent": {"O": 94}}], "zero_point_energy_meV_per_atom": 76.0, "vibrational_free_energy_meV_per_atom": {"50 K": 76, "100 K": 75, "200 K": 69, "298 K": 56, "600 K": -18, "1000 K": -170}, "vibrational_entropy_J_per_K_mol_atoms": {"50 K": 0.5, "100 K": 2.9, "200 K": 9.5, "298 K": 15.8, "600 K": 30.2, "1000 K": 42.2}, "isochoric_heat_capacity_J_per_K_mol_atoms": {"50 K": 1.5, "100 K": 6.0, "200 K": 13.5, "298 K": 17.9, "600 K": 22.7, "1000 K": 24.1}, "isochoric_specific_heat_at_298_K_J_per_g_K": 0.414, "mean_on_site_force_constant_N_per_m": {"Ga": 251, "Ru": 564, "Sb": 523, "O": 257}, "rms_displacement_along_one_axis_at_298_K_Å": {"Ga": 0.058, "Ru": 0.047, "Sb": 0.049, "O": 0.068}, "rms_displacement_along_one_axis_at_0_K_Å": {"Ga": 0.035, "Ru": 0.028, "Sb": 0.028, "O": 0.051}, "rms_displacement_by_axis_at_298_K_Å": {"Ga": {"c": 0.052, "perpendicular to c": 0.061}, "Ru": {"c": 0.044, "perpendicular to c": 0.048}, "Sb": {"c": 0.045, "perpendicular to c": 0.05}, "O": {"c": 0.059, "perpendicular to c": 0.072}}}, "structure": {"cell": {"a": 4.57, "c": 9.261}, "sites": [["Ga", "2a", 0, 0, 0], ["Ru", "2a", 0, 0, 0.3334], ["Sb", "2a", 0, 0, 0.6668], ["O", "4c", 0.1922, 0.1922, 0.1643], ["O", "4c", 0.1949, 0.1949, 0.4994], ["O", "4c", 0.1956, 0.1956, 0.8336]], "relaxed_in": "r²SCAN", "starting_structure": "a calculated one from the Alexandria database"}, "ground_state": {"method": "r²SCAN", "program": "dft", "energy_above_hull_meV_per_atom": 9, "magnetic_order": "antiferromagnetic"}, "notes_on_the_results": {"notes": ["The optical frequencies at Γ are without the shift of the longitudinal modes, which takes none above the highest.", "The zone's boundary is listed only where a wave doubles the cell. The softest mode there has 37% of its kinetic energy on Sb, 23% on Ru, 20% on O and 19% on Ga, and moves the atoms mostly perpendicular to c.", "The forces are those of its calculated antiferromagnetic order at 0 K.", "The remaining notes are on the crystal's structure and ground state.", "Without a U, the gap in r²SCAN of a compound with moments on an open d shell can be several times too narrow."]}, "run_times": {"this_property": ["r²SCAN single point, 74 runs (spin-polarised): from 54 s (36 atoms, 256 k-points) to 8.0 min (72 atoms, 128 k-points) on 16 vCPUs, summing to 4.4 h.", "PBEsol+U single point, 2 runs (36 atoms, 32 k-points, spin-polarised): 18 to 22 s each on 4 vCPUs (AMD EPYC).", "PBEsol+U single point (36 atoms, 100 k-points, spin-polarised): 27 s on 16 vCPUs (Intel Xeon).", "PBEsol+U search for the lowest filling of the orbitals (36 atoms, 9 k-points, spin-polarised, light settings): 87 s on 4 vCPUs (AMD EPYC).", "PBEsol+U relaxation (36 atoms, 32 k-points, spin-polarised, 5 steps): 19 s on 16 vCPUs (AMD EPYC).", "PBEsol+U single point with band energies, 2 runs (36 atoms, 100 k-points, spin-polarised): 39 s (bands at 24 k-points) and 45 s (bands at 41 k-points) on 16 vCPUs (AMD EPYC).", "PBEsol+U DFPT permittivity and Born charges with their ground state (36 atoms, 36 k-points, further k-points of its own for the field's response, spin-polarised): 98 s on 16 vCPUs (AMD EPYC).", "phonopy, phonon spectrum and thermal properties from given force constants (18 atoms): 3 s on 4 vCPUs (AMD EPYC).", "phonopy, phonon density of states from given force constants (18 atoms): 2 s on 4 vCPUs (AMD EPYC).", "phonopy, phonon dispersion from given force constants (18 atoms): 2 s on 4 vCPUs (AMD EPYC).", "Together these used 71 vCPU-hours."]}}